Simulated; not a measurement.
{"material": "amorphous SiO₂/largely crystalline HfO₂ with an oxide layer of 50% Ac and 50% Zr", "family": "dipole layers between amorphous silica and largely crystalline hafnia", "design": {"dopant": "Zr", "codopant": "Ac", "share": 50}, "added_cations_1e14_per_cm2": {"Ac": 3.63, "Zr": 3.63}, "method": "Learned potentials made this structure. NEP89 quenched the two films, and PET-MAD relaxed them, and then, with every mass set to 25 u, melted the middle of the stack at 5000 K, held it at 3200 K for 4.5 ps, cooled it to 1400 K in 9 ps and then to 100 K, and relaxed it. r²SCAN at 500 eV (PAW, Γ point, dipole correction) then relaxed it for up to 12 steps, towards 0.12 eV/Å. Atoms tagged 0 stayed where the potentials put them, and those tagged 2 moved as one body. The undoped stacks' and crystalline oxides' values were calculated beforehand in the DFT code, with the same PAW files. A threshold shift is the vacuum step of a blank, which is the same stack with a layer of HfO₂, less this stack's.", "check_against_measurements": "This method missed its check: for six elements, differences between mean shifts were 0.32 V off, where 0.25 was allowed and predicting no change gives 0.44. That supports a large change's direction, and not its size. The other quantities are unchecked. No measured shift was compared for Ac. No measured shift was compared for Zr.", "limits": "There is no silicon channel, gate metal or fixed charge, and the layer was put at the interface by hand. The potentials have no explicit long-range electrostatics. PET-MAD's energies favour large dipoles more than r²SCAN's do, so it probably exaggerates differences between layers. The slab's free faces can set its gap. The melt's height is fixed by an assumed volume for each oxide, which the added thickness mostly repeats.", "note": "This is one small glass. Its step scatters from glass to glass by 0.6 to 1.2 V, depending on the layer, so only the mean of many is a prediction. A state's shares are as the DFT code divides it among the atoms, and another division would give other shares.", "zero_of_the_shifts": "The blank only adds HfO₂ to HfO₂, which should shift nothing, yet its vacuum step lies 0.26 ± 0.05 V from that of the stack with no layer, for an unknown cause. So the zero of these shifts is unsure by about that much, and those from the blank were mostly more negative than the measured ones.", "threshold_shift_of_all_cells_V": {"mean": -0.488, "standard_error": 0.071, "cells": 126, "mean_from_the_stack_with_no_layer": -0.225}, "r2SCAN": {"vacuum_step_hafnia_less_silica_eV": -0.535, "slab_gap_eV": 4.038, "highest_filled_state_shares": {"O": 0.96, "Si": 0.0, "Hf": 0.04, "Ac": 0.0, "Zr": 0.0}, "lowest_empty_state_shares": {"O": 0.42, "Si": 0.0, "Hf": 0.43, "Ac": 0.05, "Zr": 0.1}, "threshold_shift_V": -0.985, "largest_force_left_eV_per_angstrom": 0.08, "dopants": {"Ac": {"effective_coordination_number": 5.06, "oxygen_bond_angstrom": 2.527, "share_of_its_oxygens_on_Si": 0.35, "share_of_its_oxygens_on_Hf": 0.61}, "Zr": {"effective_coordination_number": 4.99, "oxygen_bond_angstrom": 2.055, "share_of_its_oxygens_on_Si": 0.37, "share_of_its_oxygens_on_Hf": 0.63}}, "Si_O_Si_bridges": 42, "oxygens_on_one_Si": 12, "O_O_bonds": 0}, "structure_from_the_learned_potentials": {"cell_angstrom": [10.5, 10.5, 30.0], "elements": "O Si O Si O O O Si O O Si Si O O Si Si O Si O Si O O O O O O Si O O Si Si O Si O O O O O O O O O Si O Si Si Si Si O O O O O O O O Si Si O O O O Si Si O O Si O O O O Si O O Hf O Hf O O O O O O O Hf Hf O Hf O O O O O O O O O O O Hf O Hf O O O Hf Hf O Hf O Hf O O O O Hf O O O O O Hf Hf Hf O Hf O Hf O O O O O Hf Hf O Hf Hf Hf O Hf O Hf O O O Ac O Zr Ac O O O O O Zr O Ac Zr O Zr O O O O Ac", "tags": "1001101011100111000101100011100111001000000110010111100010001011001111101211211111111112221221112222222121112221222121212221111122212112222111221111111111111111111111", "positions_angstrom": [[3.283, 9.473, 12.546], [8.084, 5.656, 6.77], [2.458, 1.23, 7.966], [3.874, 0.597, 15.952], [4.131, 6.094, 10.087], [4.621, 7.228, 5.675], [2.428, 3.17, 10.019], [8.967, 0.831, 7.355], [4.056, 7.145, 12.503], [5.311, 8.468, 10.667], [2.873, 3.326, 11.534], [7.81, 8.662, 6.972], [7.625, 8.585, 8.605], [7.014, 3.619, 11.898], [3.177, 6.317, 11.365], [6.497, 9.132, 9.706], [8.011, 5.58, 8.399], [2.859, 3.557, 5.937], [8.404, 7.239, 6.443], [8.68, 5.43, 14.742], [5.014, 1.647, 7.413], [7.468, 6.593, 14.807], [2.365, 1.051, 16.076], [6.356, 9.006, 6.34], [0.539, 3.223, 8.135], [4.599, 8.04, 8.139], [5.962, 2.507, 11.433], [9.08, 4.671, 10.618], [5.636, 9.23, 13.296], [5.016, 5.669, 6.089], [3.93, 6.607, 8.565], [1.139, 0.845, 10.603], [1.232, 7.398, 9.38], [2.784, 4.91, 12.056], [9.648, 1.973, 6.406], [4.716, 5.544, 7.667], [9.965, 9.564, 11.076], [10.43, 6.488, 9.123], [6.643, 5.344, 6.005], [5.637, 10.237, 8.928], [2.336, 6.854, 8.323], [2.965, 3.714, 7.549], [6.07, 1.26, 8.56], [6.068, 1.205, 12.398], [4.613, 8.689, 12.094], [10.417, 3.417, 6.616], [4.815, 8.59, 6.609], [8.664, 8.661, 11.415], [9.85, 0.458, 8.649], [8.501, 7.206, 10.692], [7.179, 0.176, 14.683], [0.161, 1.055, 18.088], [1.856, 7.12, 10.892], [3.967, 4.629, 5.342], [7.546, 1.38, 7.913], [0.984, 8.976, 9.214], [5.905, 0.333, 13.736], [3.644, 0.997, 6.824], [3.87, 9.921, 6.394], [9.304, 4.615, 6.385], [4.491, 3.122, 11.703], [1.226, 3.705, 5.634], [8.976, 5.985, 9.686], [8.651, 3.885, 11.988], [8.76, 9.914, 6.567], [3.258, 1.998, 5.578], [0.273, 10.302, 9.807], [7.466, 9.633, 10.894], [6.055, 2.164, 9.88], [9.423, 2.523, 12.216], [2.225, 2.547, 12.756], [2.073, 2.758, 8.501], [8.44, 5.44, 20.646], [3.212, 9.12, 22.836], [10.288, 7.219, 16.894], [8.152, 4.34, 15.832], [1.459, 8.006, 23.121], [10.198, 7.195, 19.09], [1.752, 8.581, 20.874], [1.409, 3.054, 20.973], [8.45, 8.438, 20.984], [1.437, 6.181, 17.432], [5.255, 0.23, 19.898], [2.766, 3.919, 16.097], [3.423, 9.746, 20.656], [3.112, 4.637, 20.695], [6.622, 5.743, 18.934], [10.21, 0.093, 24.224], [8.458, 4.19, 24.65], [4.957, 4.19, 24.658], [3.27, 6.065, 19.158], [8.461, 1.384, 24.599], [1.462, 9.444, 24.648], [4.921, 2.913, 20.982], [4.854, 7.008, 17.455], [1.326, 5.62, 20.571], [10.209, 9.12, 22.835], [8.458, 9.442, 24.65], [4.959, 6.633, 24.6], [3.211, 5.34, 24.226], [10.206, 1.343, 22.64], [3.212, 0.089, 24.227], [1.456, 6.634, 24.593], [8.377, 2.911, 21.002], [1.455, 1.386, 24.597], [1.388, 2.306, 19.061], [8.271, 7.108, 19.528], [8.418, 6.76, 17.451], [6.71, 0.091, 24.226], [3.212, 3.87, 22.835], [8.458, 2.755, 23.124], [3.117, 3.469, 18.936], [6.706, 3.871, 22.837], [3.211, 1.343, 22.644], [4.96, 9.441, 24.654], [10.188, 4.457, 20.709], [6.704, 6.594, 22.644], [7.325, 0.244, 17.998], [6.707, 9.122, 22.834], [3.622, 8.692, 18.952], [10.209, 6.592, 22.64], [8.458, 8.006, 23.124], [6.708, 5.339, 24.228], [5.028, 7.028, 19.558], [5.002, 5.387, 20.847], [1.7, 7.481, 19.193], [10.28, 3.602, 18.922], [5.765, 9.559, 17.706], [1.462, 4.192, 24.65], [3.211, 6.593, 22.643], [4.963, 1.384, 24.602], [6.606, 8.378, 19.095], [8.461, 6.631, 24.594], [3.277, 5.615, 16.929], [6.563, 6.236, 16.715], [10.21, 3.868, 22.835], [4.959, 8.003, 23.125], [1.461, 2.754, 23.123], [10.21, 5.34, 24.223], [1.113, 8.743, 17.598], [6.721, 4.193, 20.47], [3.138, 6.601, 15.155], [4.958, 2.753, 23.127], [6.708, 1.345, 22.642], [4.847, 8.31, 21.108], [8.661, 8.555, 13.004], [4.099, 3.821, 14.375], [4.668, 1.131, 14.568], [0.634, 10.405, 16.406], [7.587, 0.105, 20.559], [10.027, 6.2, 15.192], [9.515, 8.968, 16.015], [6.482, 2.956, 18.886], [2.758, 0.914, 19.607], [1.391, 9.338, 14.667], [4.681, 2.014, 19.153], [8.832, 4.91, 13.228], [8.574, 2.27, 17.1], [7.949, 8.73, 14.854], [4.074, 9.479, 15.888], [3.048, 8.434, 14.44], [5.272, 4.822, 16.136], [4.78, 1.008, 17.236], [9.964, 1.181, 15.421], [6.551, 8.416, 16.285], [0.45, 0.926, 12.887]]}, "structure_after_r2SCAN": {"cell_angstrom": [10.5, 10.5, 30.0], "elements": "O Si O Si O O O Si O O Si Si O O Si Si O Si O Si O O O O O O Si O O Si Si O Si O O O O O O O O O Si O Si Si Si Si O O O O O O O O Si Si O O O O Si Si O O Si O O O O Si O O Hf O Hf O O O O O O O Hf Hf O Hf O O O O O O O O O O O Hf O Hf O O O Hf Hf O Hf O Hf O O O O Hf O O O O O Hf Hf Hf O Hf O Hf O O O O O Hf Hf O Hf Hf Hf O Hf O Hf O O O Ac O Zr Ac O O O O O Zr O Ac Zr O Zr O O O O Ac", "tags": "1001101011100111000101100011100111001000000110010111100010001011001111101211211111111112221221112222222121112221222121212221111122212112222111221111111111111111111111", "positions_angstrom": [[3.276, 9.444, 12.561], [8.084, 5.656, 6.77], [2.458, 1.23, 7.966], [3.805, 0.508, 15.866], [4.134, 6.091, 10.081], [4.621, 7.228, 5.675], [2.452, 3.19, 9.996], [8.967, 0.831, 7.355], [4.062, 7.123, 12.488], [5.311, 8.461, 10.665], [2.874, 3.324, 11.516], [7.81, 8.662, 6.972], [7.625, 8.585, 8.605], [7.022, 3.624, 11.861], [3.171, 6.311, 11.355], [6.496, 9.132, 9.71], [8.011, 5.58, 8.399], [2.859, 3.557, 5.937], [8.404, 7.239, 6.443], [8.622, 5.446, 14.734], [5.014, 1.647, 7.413], [7.437, 6.628, 14.741], [2.297, 0.987, 15.901], [6.356, 9.006, 6.34], [0.539, 3.223, 8.135], [4.599, 8.04, 8.139], [5.952, 2.53, 11.419], [9.089, 4.692, 10.632], [5.674, 9.24, 13.241], [5.016, 5.669, 6.089], [3.93, 6.607, 8.565], [1.18, 0.868, 10.551], [1.231, 7.402, 9.379], [2.74, 4.909, 12.019], [9.648, 1.973, 6.406], [4.716, 5.544, 7.667], [9.972, 9.593, 11.06], [10.43, 6.488, 9.123], [6.643, 5.344, 6.005], [5.637, 10.237, 8.928], [2.336, 6.854, 8.323], [2.965, 3.714, 7.549], [6.07, 1.26, 8.56], [6.052, 1.21, 12.358], [4.611, 8.677, 12.1], [10.417, 3.417, 6.616], [4.815, 8.59, 6.609], [8.676, 8.686, 11.406], [9.85, 0.458, 8.649], [8.507, 7.23, 10.682], [7.15, 0.216, 14.661], [0.126, 1.102, 18.003], [1.86, 7.132, 10.886], [3.967, 4.629, 5.342], [7.546, 1.38, 7.913], [0.984, 8.976, 9.214], [5.884, 0.34, 13.696], [3.644, 0.997, 6.824], [3.87, 9.921, 6.394], [9.304, 4.615, 6.385], [4.494, 3.166, 11.699], [1.226, 3.705, 5.634], [8.977, 5.993, 9.694], [8.656, 3.866, 11.981], [8.76, 9.914, 6.567], [3.258, 1.998, 5.578], [0.294, 10.318, 9.797], [7.471, 9.65, 10.88], [6.023, 2.182, 9.862], [9.424, 2.501, 12.173], [2.231, 2.539, 12.735], [2.073, 2.758, 8.501], [8.359, 5.402, 20.638], [3.152, 9.11, 22.799], [10.201, 7.213, 16.911], [8.004, 4.422, 15.85], [1.4, 7.996, 23.084], [10.126, 7.018, 19.097], [1.662, 8.574, 20.871], [1.338, 3.027, 20.931], [8.403, 8.393, 20.953], [1.426, 6.278, 17.386], [5.174, 0.195, 19.861], [2.61, 3.899, 16.217], [3.341, 9.732, 20.616], [3.094, 4.599, 20.682], [6.55, 5.708, 18.907], [10.151, 0.083, 24.187], [8.399, 4.181, 24.613], [4.898, 4.18, 24.62], [3.216, 6.032, 19.15], [8.402, 1.375, 24.562], [1.402, 9.435, 24.611], [4.836, 2.907, 20.941], [4.816, 7.026, 17.437], [1.309, 5.59, 20.599], [10.15, 9.111, 22.798], [8.399, 9.433, 24.613], [4.9, 6.624, 24.563], [3.152, 5.33, 24.189], [10.147, 1.334, 22.602], [3.152, 0.08, 24.19], [1.397, 6.625, 24.556], [8.326, 2.893, 20.972], [1.396, 1.376, 24.56], [1.348, 2.335, 19.002], [8.194, 7.058, 19.518], [8.318, 6.8, 17.438], [6.65, 0.081, 24.189], [3.153, 3.861, 22.798], [8.398, 2.745, 23.087], [3.096, 3.455, 18.907], [6.646, 3.862, 22.8], [3.152, 1.334, 22.607], [4.901, 9.432, 24.616], [10.137, 4.463, 20.672], [6.645, 6.584, 22.607], [7.257, 0.226, 17.936], [6.648, 9.112, 22.797], [3.504, 8.646, 18.943], [10.15, 6.583, 22.603], [8.399, 7.996, 23.087], [6.649, 5.33, 24.191], [4.964, 7.022, 19.537], [4.962, 5.381, 20.833], [1.621, 7.435, 19.217], [10.234, 3.627, 18.879], [5.725, 9.527, 17.664], [1.403, 4.183, 24.613], [3.151, 6.584, 22.606], [4.904, 1.375, 24.565], [6.546, 8.369, 19.075], [8.401, 6.622, 24.557], [3.236, 5.592, 16.959], [6.505, 6.216, 16.653], [10.151, 3.859, 22.798], [4.9, 7.994, 23.088], [1.402, 2.745, 23.086], [10.151, 5.331, 24.186], [0.942, 8.768, 17.695], [6.659, 4.15, 20.423], [3.105, 6.482, 15.096], [4.899, 2.744, 23.09], [6.649, 1.336, 22.605], [4.776, 8.299, 21.074], [8.688, 8.596, 12.994], [3.867, 3.811, 14.402], [4.636, 1.086, 14.526], [0.57, 10.362, 16.391], [7.54, 0.078, 20.519], [9.986, 6.154, 15.225], [9.446, 8.939, 16.016], [6.421, 2.899, 18.857], [2.68, 0.908, 19.572], [1.284, 9.213, 14.665], [4.62, 1.969, 19.108], [8.819, 4.856, 13.253], [8.538, 2.262, 17.032], [7.904, 8.77, 14.826], [3.989, 9.394, 15.785], [2.933, 8.319, 14.398], [5.159, 4.813, 16.142], [4.653, 0.914, 17.194], [9.902, 1.082, 15.352], [6.496, 8.407, 16.224], [0.453, 0.887, 12.9]]}, "run_times": ["melt and quench of 2 cells with the learned potential PET-MAD, 64 runs (166 atoms): 3,029 to 5,940 s each on 4 vCPUs (AMD EPYC, Intel Xeon).", "r²SCAN relaxation, 128 runs (166 atoms): 300 to 3,095 s each on 16 vCPUs (AMD EPYC, Intel Xeon).", "HSE06 single point, 4 runs (166 atoms): 790 to 1,558 s each on 16 vCPUs (AMD EPYC, Intel Xeon)."]}